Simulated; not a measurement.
{"formula": "MgNi2Ga2", "space_group": "P-3m1", "property": "relaxed structure and formation energy", "method": {"name": "r²SCAN", "program": "dft", "known_error": "On alloys and other crystals with few anions or none in our tests, it missed measured formation enthalpies by 0.05 eV per atom and volumes by 1.5% on average. Its competing phases and elements may have used any of our builds. Put on one zero, their energies agreed within 0.13 meV per atom in nine of ten, but about one magnetic run in fifty ended in another state."}, "notes": ["A learned potential took the relaxation's first steps, and DFT finished it. No distortion of lower symmetry was looked for, except any that an order of spins or orbitals brings, so the crystal may be unstable against one.", "The hull is built from a list of measured and predicted phases of these elements, in the same method. Most of those were relaxed by a learned potential and then loosely by DFT, which in a few left the potential's cell as it was.", "In our tests the cohesive energies of 22 transition metals missed by 0.4 eV per atom on average, and a compound carries its elements' errors in proportion.", "The states at the Fermi level are averaged over about 0.1 eV.", "The formation energy is relative to hcp Mg, ferromagnetic fcc Ni and α-Ga."], "values": {"formation_energy_eV_per_atom": -0.32, "energy_above_hull_meV_per_atom": 71, "cohesive_energy_eV_per_atom": 3.66, "band_gap_eV": 0.0, "states_at_fermi_level_per_eV_per_atom": 0.43, "unenhanced_sommerfeld_coefficient_mJ_per_K2_per_mol_of_atoms": 1.01, "density_g_per_cm3": 6.51, "volume_Å3_per_atom": 14.34, "magnetic_order": "none", "dimensions_of_bonding": 3, "is_polar": false, "nearest_neighbours_Å": {"Ni–Ga": 2.38, "Mg–Ni": 2.51}, "neighbours": {"Mg": "6 Ni at 2.51 Å and 6 Ga at 2.93 Å", "Ni": "5 Ga (1 at 2.38, 1 at 2.40 and 3 at 2.59 Å), 3 Mg at 2.51 Å and 3 Ni at 2.80 Å", "Ga": "5 Ni (1 at 2.38, 1 at 2.40 and 3 at 2.59 Å), 3 Ga at 2.79 Å and 3 Mg at 2.93 Å"}, "lowest_mixture_of_other_formulas": [{"formula": "MgNiGa", "space_group": "Cmcm", "share_of_atoms": 0.6, "formation_energy_eV_per_atom": -0.383, "structure_is_from": "our own calculations"}, {"formula": "NiGa", "space_group": "P6/mmm", "share_of_atoms": 0.4, "formation_energy_eV_per_atom": -0.402, "structure_is_by_analogy": true}], "energy_above_that_mixture_meV_per_atom": 71}, "structure": {"cell": {"a": 4.165, "c": 4.772}, "sites": [["Mg", "1a", 0, 0, 0], ["Ni", "2d", "1/3", "2/3", 0.1511], ["Ga", "2d", "1/3", "2/3", 0.6489]], "relaxed_in": "r²SCAN", "before_relaxation": {"source": "a calculated one from the Alexandria database", "space_group": "P-3m1", "cell": {"a": 4.204, "c": 4.854}, "sites": [["Mg", "1a", 0, 0, 0], ["Ni", "2d", "1/3", "2/3", 0.1512], ["Ga", "2d", "1/3", "2/3", 0.6488]]}}, "notes_on_the_results": {"notes": ["The NiGa in the mixture lies 41 meV per atom below a measured form, which is in space group Pm-3m (COD 1523760).", "Another structure of this formula, one from Alexandria in space group P4/mbm, is level with the crystal, and its volume is about 6% smaller.", "No lower state came from starting with parallel spins."]}, "run_times": {"relaxation_and_ground_state": ["The learned potential PET-OMat, first guess at the structure, which DFT may not use (5 atoms): 20 s on 4 vCPUs (Intel Xeon).", "r²SCAN single point, 5 runs (5 atoms): from 6 s (486 k-points, light settings) to 11 s (1,617 k-points) on 4 vCPUs (AMD EPYC), summing to 42 s.", "r²SCAN relaxation (5 atoms, 486 k-points, 5 steps): 9 s on 4 vCPUs (AMD EPYC).", "r²SCAN relaxation (5 atoms, 1,617 k-points, 5 steps): 10 s on 16 vCPUs (AMD EPYC).", "r²SCAN single point with band energies (5 atoms, 800 k-points, bands at 350 k-points): 13 s on 4 vCPUs (AMD EPYC).", "Together these used 8.3 vCPU-minutes."]}}